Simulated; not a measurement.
{"title": "HCl splitting its H–Cl bond, from starts over Al and NH, on AlN(10-10), with one NH₂ on each top Al and one H on each top N", "sort": "an etchant's dissociation", "process": "chemical etching, by neutral molecules or atoms in a vacuum, with no ions, light or solvent", "equation": "*NH + HCl(g) → Cl (held as an anion, with a Bader charge of -0.8, near the surface but with no covalent bond to it) + *NH–H", "notation": "A star marks an atom that is bound to the rest of the solid, a dot a dangling bond, and (g) one molecule or atom in the gas.", "surface": "AlN(10-10), with one NH₂ on each top Al and one H on each top N.", "molecules": ["HCl, hydrogen chloride"], "series": [{"series": "A molecule parts over two of the surface's atoms (the proton's relay: none; the surface: AlN(10-10), with one NH₂ on each top Al and one H on each top N; the atoms to which its halves are drawn: Al and NH)", "what_changes": "the etchant", "here": "HCl"}, {"series": "A molecule parts over two of the surface's atoms (the etchant: HCl; the surface: AlN(10-10), with one NH₂ on each top Al and one H on each top N; the atoms to which its halves are drawn: Al and NH)", "what_changes": "the proton's relay", "here": "none"}, {"series": "A molecule parts over two of the surface's atoms (the etchant: HCl; the proton's relay: none; the atoms to which its halves are drawn: a cation and NH)", "what_changes": "the surface and its site", "here": "AlN(10-10), with one NH₂ on each top Al and one H on each top N; Al and NH"}], "method": {"slab": "The slab was cut from the bulk crystal, with 4 bilayers and the same ending on its back. That and the lowest 2 bilayers are held. The best arrangements from annealing with the learned potential PET-MAD-S were at most 0.01 eV lower in DFT. For this record DFT relaxed all but the 72 held atoms of the slab's 144 (Al₄₈N₆₀H₃₆), in a periodic cell of 10.56 by 9.95 Å at 118° (0.93 nm²) that is 27.5 Å high. The cell's sides and the held atoms' places were set beforehand, with our DFT code, another plane-wave PAW code.", "dft": "Plane-wave PAW DFT in VASP 6.6.1, with a cutoff of 500 eV, the Γ point alone, Gaussian smearing of 0.01 eV and a dipole correction. Each gas is one molecule in a box, at the same cutoff. The PAW datasets are VASP's Al, Cl_h, H_GW and N_GW_new, whose projectors are applied in real space on slabs. Structures were converged on r²SCAN+rVV10's own forces, to 0.03 eV/Å unless a doubt says otherwise, by our optimiser, in which a learned potential only chooses the next point. Each energy is then a single point from a fresh start, with its total moment held at a whole number. Where a closed shell on a slab had orbitals that polarise easily, or a narrow gap, a start with opposed moments was tried too, and a triplet if that won, if the gap was narrow or, in r²SCAN+rVV10, if one atom had filled and empty levels close together. A molecule with a small gap was tried at other total moments. Other methods began from r²SCAN+rVV10's moments, and on a slab kept an open shell's total. The lowest state is given, and that search can miss a lower one. The values in HSE06-D3(BJ), rev-vdW-DF2 and RPBE are such single points on r²SCAN+rVV10's structures, and not those methods' own minima or saddles. RPBE has no dispersion term, so can put a state that dispersion binds, as it does a large adsorbed molecule, far too high. Short launches in RPBE start each run, seed its spins, and print the charges of r²SCAN+rVV10's orbitals, which they then hold still. Their energies and forces, of which VASP can warn, aren't used. HSE06's exact exchange is on VASP's coarser grid (PRECFOCK = Fast), which by an estimate puts about 1% of such cases off by 0.02 to 0.05 eV, or over 10% of a small value.", "search": "Paths were searched with the potential PET-MAD (PET-MAD-S 1.6, learned from r²SCAN without spin), with D3(BJ) added. From 6 choices of reacting atoms it relaxed 240 poses with the bonds half made, tried to climb from 28 of them to saddles, and drove the bonds from 78 other starts, and found 0 paths. The choices were of these sorts: over two bonded atoms; over two atoms that aren't bonded. A path, or another reaction altogether, may exist. Beside those counts, a second search from 34 new starts, with another learned potential, offered DFT no further path.", "zero_point_terms": "They are harmonic, from the vibrations of 15 atoms at and around the reacting bonds, with all the others held. DFT's are from central differences of 0.03 Å, which soften the turning of an X–H, so that a free H₂'s or HF's reads up to about 200i cm⁻¹. "}, "known_errors": ["This sort of step hasn't been checked against measurements. Where 17 saddles from the same search were set against experiments, mostly for small molecules on silicon and metals, r²SCAN+rVV10's energy from the gas was off by 0.38 eV on average (70% of their mean size), and too low in 16. These checks, and any counts of repeated searches, are from calculations in our DFT code, another code. The quickest 26 of 28 steps that were searched afresh in both codes had the same sort of outcome, though in one a search found only a part of the path. Their r²SCAN+rVV10 barriers and other energies differed by a mean 0.018 eV (under 2%), and by at most 0.05 eV but for two reaction energies (0.13 and 0.28 eV), whose searches probably found different products. The other 2 weren't compared.", "In a random 44 steps with a whole barrier, a harder search from another seed moved that by a mean 0.04 eV (3%), and lowered no highest saddle by over 0.05 eV, but in two it found only a barrier 0.3 or 0.5 eV (5 or 48%) higher. Of eight with a partial or stray path, it lowered one by 1.05 eV (75% of those barriers' mean). Of 11 with no barrier, it gave a saddle in one. ", "Energies are electronic ones, extrapolated to no smearing, with no zero-point, thermal or entropy terms and no spin–orbit coupling. They hold for this slab and coverage, and the slab's size wasn't varied for this case."], "doubts": ["Some of these results are doubtful; see the notes after them."], "reacting_bonds": {"mechanism_searched": "The molecule's Cl is drawn towards Al, but may end elsewhere. Its H goes to NH.", "where_the_product's_search_began": "over two atoms that aren't bonded", "bonds_to_form": ["N93–H146"], "bonds_to_break": ["Cl145–H146"], "pairs_that_the_search_drew_together": ["Al85–Cl145"]}, "outcome": "No path for this step was found, so the barrier is unknown. The search ended thus: “The search with the potential found no path.” The product is the lowest that a separate search with the potential found, relaxed by DFT.", "values": [{"quantity": "barrier", "definition": "No path was found.", "eV": null}, {"quantity": "reaction energy, with further reactions", "definition": "The energy of the surface after the step less that of the reactants apart. It's negative where the step releases energy. It isn't that of the equation as written, since other bonds have changed too (in the surface after the step, N93–H117 parted).", "eV": {"r²SCAN+rVV10": -1.53, "HSE06-D3(BJ)": -1.58, "rev-vdW-DF2": -1.43, "RPBE": -0.9}, "agreement": "The slab's 3 methods with dispersion agree on the sign, and span 0.15 eV, or 10% of r²SCAN+rVV10's value. RPBE, without dispersion, has the same sign as r²SCAN+rVV10.", "zero_point_term_to_add_eV": {"r²SCAN+rVV10": 0.17}}], "states": {"about": "All of these are r²SCAN+rVV10's, unless a key names another method. An atom's number is its place in the cell, and a bonded neighbour is any atom within about 1.3 times the sum of the covalent radii, which at a saddle can be a mere contact. Energies count from the surface before the step, with any arriving gas far away. Stiff vibrations are the harmonic ones above 1300 cm⁻¹, of the atoms around the reacting bonds alone. A slab's gap and edges are those of the whole thin slab at its k-points, surface states and underside included, so they aren't the material's own. Where a molecule has no bound empty level, its LUMO is a state of its box. The dipole is the whole cell's, and is positive where its positive end is on top. Bader's charges are from VASP's smooth valence density, in basins that critic2 found, and in tests lay up to 0.23 e from those of our DFT code (about 6% of Si's, and 10% of H's). ", "in_order": [{"state": "the surface before the step", "is": "a minimum", "stiff_vibrations_per_cm": [1570, 3287, 3307, 3459, 3555], "bonded_neighbours_Å": {"Al85": "N97 1.83, N81 1.89, N91 1.90, N79 1.90", "N93": "H117 1.03, Al76 1.88, Al78 1.88, Al87 1.90"}, "bader_charges_e": {"Al85": 2.42, "N93": -2.08}, "gap_eV": {"r²SCAN+rVV10": 4.14, "HSE06-D3(BJ)": 4.91}, "band_edges_from_the_vacuum_eV": {"r²SCAN+rVV10": {"highest_filled": -5.28, "lowest_empty": -1.14}, "HSE06-D3(BJ)": {"highest_filled": -5.93, "lowest_empty": -1.01}}, "dipole_e_Å": 0.0}, {"state": "the arriving gas", "is": "a molecule of HCl", "lengths_Å": {"Cl145–H146": 1.28}, "stiff_vibrations_per_cm": [2979], "bonded_neighbours_Å": {"Cl145": "H146 1.28", "H146": "Cl145 1.28"}, "bader_charges_e": {"Cl145": -0.3, "H146": 0.3}, "homo_lumo_gap_eV": {"r²SCAN+rVV10": 7.79, "HSE06-D3(BJ)": 8.3}}, {"state": "the surface after the step", "is": "a minimum", "energy_eV": -1.53, "lengths_Å": {"N93–H146": 1.04, "Cl145–H146": 2.29, "Al85–Cl145": 3.95}, "stiff_vibrations_per_cm": [1331, 1570, 2857, 3198, 3303, 3438, 3532], "bonded_neighbours_Å": {"Al85": "N97 1.83, N81 1.90, N79 1.90, N91 1.91", "N93": "H146 1.04, Al78 1.87, Al76 1.88, Al87 1.91", "Cl145": "none", "H146": "N93 1.04"}, "bader_charges_e": {"Al85": 2.41, "N93": -2.1, "Cl145": -0.78, "H146": 0.47, "sum over the atoms from the gas": -0.31}, "gap_eV": {"r²SCAN+rVV10": 3.9, "HSE06-D3(BJ)": 4.65}, "band_edges_from_the_vacuum_eV": {"r²SCAN+rVV10": {"highest_filled": -5.96, "lowest_empty": -2.06}, "HSE06-D3(BJ)": {"highest_filled": -6.64, "lowest_empty": -2.0}}, "dipole_e_Å": -0.5, "other_bonds_since_the_reactants": "N106–H117 formed, and N93–H117 parted"}]}, "structures": {"about": "Positions in Å of the reacting groups and the atoms that hold them, with the vacuum along +z. The minima and saddles are r²SCAN+rVV10's. The slab is periodic in its plane, so two bonded atoms may be printed a cell apart.", "the surface before the step": "Al76 -1.96 10.26 16.58; Al78 0.78 11.72 16.58; N79 -3.23 6.07 16.61; N81 -0.49 7.53 16.61; Al85 -2.12 7.30 17.54; Al87 0.61 8.76 17.54; N91 -3.03 8.96 17.42; N93 -0.30 10.42 17.43; N97 -1.75 6.82 19.26; H117 -0.50 10.78 18.37", "the surface after the step": "Al76 -1.95 10.23 16.59; Al78 0.77 11.71 16.60; N79 -3.25 6.06 16.60; N81 -0.49 7.53 16.60; Al85 -2.12 7.27 17.54; Al87 0.63 8.74 17.53; N91 -3.03 8.95 17.45; N93 -0.28 10.42 17.43; N97 -1.76 6.63 19.22; H117 -0.45 13.26 19.58; Cl145 -1.56 9.97 20.38; H146 -0.49 10.56 18.44"}, "notes_on_the_results": {"doubts": ["By the surface after the step, N93–H117 parted too. The search didn't ask for that, and the energies include it."]}, "run_times": ["search for the step's paths with the learned potential PET-MAD and D3(BJ), 2 runs (146 atoms): 8,014 to 8,492 s each on 16 vCPUs (AMD EPYC).", "starts for a second search with the learned potential PET-MAD and D3(BJ), 2 runs (146 atoms): 365 to 450 s each on 8 vCPUs (AMD EPYC).", "searches for saddles and their ends with a learned potential, and not DFT, 2 runs (146 atoms): 76 to 81 s each on one shared H100.", "search for the lowest product with the learned potential PET-MAD and D3(BJ) (146 atoms): 641 s on 16 vCPUs (AMD EPYC).", "r²SCAN+rVV10 relaxation in VASP, with the learned potential PET-MAD choosing the steps, 2 runs (144 to 146 atoms): 251 to 349 s each on 32 vCPUs (AMD EPYC, Intel Xeon).", "r²SCAN+rVV10 single point in VASP, after a rough start in RPBE, 2 runs (144 to 146 atoms): 250 to 293 s each on 32 vCPUs (AMD EPYC).", "r²SCAN+rVV10 relaxation of a molecule in VASP, with the learned potential PET-MAD choosing the steps (2 atoms): 57 s on 8 vCPUs (AMD EPYC).", "r²SCAN+rVV10 single point of a molecule in VASP, after a rough start in RPBE (2 atoms): 91 s on 8 vCPUs (AMD EPYC).", "rev-vdW-DF2 single point of a molecule in VASP, after a rough start in RPBE (2 atoms): 48 s on 8 vCPUs (AMD EPYC).", "RPBE single point of a molecule in VASP, after a rough start in RPBE (2 atoms): 26 s on 8 vCPUs (AMD EPYC).", "HSE06-D3(BJ) single point of a molecule in VASP, after a rough start in RPBE (2 atoms): 37 s on 8 vCPUs (AMD EPYC).", "rev-vdW-DF2 single point in VASP, after a rough start in RPBE, 2 runs (144 to 146 atoms): 116 to 136 s each on 16 vCPUs (AMD EPYC, Intel Xeon).", "RPBE single point in VASP, after a rough start in RPBE, 2 runs (144 to 146 atoms): 103 to 156 s each on 16 vCPUs (AMD EPYC, Intel Xeon).", "HSE06-D3(BJ) single point in VASP, after a rough start in RPBE, 2 runs (144 to 146 atoms): 284 to 654 s each on 32 vCPUs (AMD EPYC).", "r²SCAN+rVV10 force constants by finite differences in VASP, 2 runs (144 to 146 atoms): 5,067 to 5,760 s each on 32 vCPUs (AMD EPYC, Intel Xeon).", "r²SCAN+rVV10 force constants by finite differences in VASP (2 atoms): 359 s on 8 vCPUs (AMD EPYC)."]}